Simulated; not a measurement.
{"fragment": "SiH2F", "formula": "SiH2F", "face": "Rh(111)", "about": "Part of a network of reactions for the thermal atomic layer deposition of Rh on itself. The slab was cut from the crystal at rev-vdW-DF2's lattice (a = 3.811 Å), and is 6.6 Å thick, with its lowest 50% of atoms held. In rev-vdW-DF2's tests of this slab with Cl, CO and an adatom, a finer k-mesh than the energies' moved an energy of adsorption by up to 0.01 eV (0.6%), a wider cell (where the site was the same) by 0.04 eV (2.1%), and more held layers by 0.06 eV (3.0%), where the percentages are of those energies' mean size. The clean slab has no moment in rev-vdW-DF2, but r²SCAN+rVV10 has a magnetic state that is 3 meV an atom lower, which isn't used.", "method": "Plane-wave PAW DFT. rev-vdW-DF2 made the structures and vibrations, from starts that learned potentials proposed, and r²SCAN+rVV10, optB88-vdW and RPBE are single points on those structures. optB88-vdW is close kin to rev-vdW-DF2, so their agreement shows little, and RPBE has no dispersion, so it binds large fragments too weakly. A star marks what is adsorbed. Each fragment is alone in its cell on a clean face, where a film that grows is crowded and rough. Energies are electronic, with no zero-point energy unless they say so. The slab is Rh64, with its lowest 32 atoms held, in a cell of 1.01 nm² by 22.5 Å, with a dipole correction. Its k-mesh is 2×2 shifted for structures and 3×3 shifted for energies, which are extrapolated from a Gaussian smearing of 0.2 eV. Each energy had a search for lower electronic states. rev-vdW-DF2's also tested for a magnet, and the other methods have spin only where it found one. Free molecules and solids were relaxed in rev-vdW-DF2 too, in cells and meshes of their own, and each method has one cutoff for them and the slab. Atoms count as bonded within 1.22 times the sum of their covalent radii plus 0.1 Å, and hollows of different stacking aren't told apart. Wavenumbers are with the slab held still, so by the reduced mass the stretch of a bond to one of its atoms is too low, by up to about half where that atom is much the lighter.", "search": "The learned potential PET-MAD relaxed 40 starts, which were made by docking it at random sites. Another learned potential relaxed 96 more starts. DFT relaxed 5 of the proposed structures.", "known_errors": ["Against 9 binding energies of H, O and small molecules on Ru, Rh and Ir, derived from measurements, the mean absolute error was 0.33 eV (29% of the mean size) in rev-vdW-DF2, 0.49 (43%) in r²SCAN+rVV10, 0.33 (29%) in optB88-vdW and 0.29 (25%) in RPBE. In rev-vdW-DF2, all of them were too strong. RPBE's error is mostly that of NH₃ and two alkanes, which it binds too weakly or not at all. In rev-vdW-DF2, 7 differences between them of over 0.2 eV (0.61 on average) were 25% off, and 100% had the right sign. So rev-vdW-DF2 missed our pass mark (0.2 eV and 25%, with differences under 50% off and 85% right in sign). Trends between faces are barely tested. No measured case had a halogen, a precursor or a large ligand, or was on Mo or a compound.", "A random 75 early fragments were searched again, about three times as hard and from another seed. In rev-vdW-DF2 that found a state over 0.1 eV lower (3% of a mean formation energy) in 6 of them, by at most 0.8 eV. The larger ones among them had had about 50 to 65 starts on PET-MAD, where later ones have 112."], "first_starts_that_became_something_else_on_PET-MAD": {"SiF* + 2 H*": 35, "SiHF* + H*": 5}, "formation_energy_eV": {"reaction": "HF(g) + SiH4(g) → SiH2F* + 1.5 H2(g)", "rev-vdW-DF2": -2.17, "r²SCAN+rVV10": -2.43, "optB88-vdW": -2.24, "RPBE": -1.51, "range": "0.92 eV, 44% of their mean size (0.26 eV without RPBE)", "signs": "agree"}, "in_rev-vdW-DF2": {"bonded": "Si to 1 Rh", "bonds_to_the_slab_Å": {"Si2–Rh(s)": [2.32]}, "own_bonds_Å": {"F1–Si2": 1.65, "Si2–H3": 1.5, "Si2–H4": 1.5}, "bader_charge_e": 0.28, "bader_charges_e": {"F1": -0.86, "Si2": 2.42, "H3": -0.64, "H4": -0.64}, "work_function_eV": {"clean": 5.43, "with_it": 5.53}, "d_band_centre_of_the_bonded_atoms_when_clean_eV": -1.77, "largest_move_of_a_slab_atom_Å": 0.07, "wavenumbers_cm-1": "21 45 53 142 304 419 682 721 803 905 2098 2108", "structure_Å": "F1 0.00 0.00 2.61; Si2 -0.77 1.44 2.33; H3 0.10 2.45 3.01; H4 -2.06 1.32 3.08; Rh(s) -1.08 1.84 0.07"}, "doubts": ["Some of these results are doubtful; see the notes after them."], "notes_on_the_results": {"doubts": ["In DFT 4 of its 5 starts didn't stay whole, and the lowest of those became SiF* + 2 H*, so this minimum may be a high and short-lived one, whose energy is no guide to how strongly the face binds it."]}, "run_times": ["a search for a fragment's poses with the learned potential PET-MAD (68 atoms): 212 s on 16 vCPUs (Intel Xeon).", "relaxations with a learned potential, and not DFT (68 atoms): 10 s on one shared H100.", "rev-vdW-DF2 relaxation of a slab, 6 runs (64 to 68 atoms): 27 to 329 s each on 16 vCPUs (AMD EPYC, Intel Xeon).", "rev-vdW-DF2 single point on a slab, with a search for lower electronic states, 3 runs (64 to 68 atoms): 21 to 315 s each on 16 vCPUs (AMD EPYC).", "r²SCAN+rVV10 single point on a slab, with a search for lower electronic states, 2 runs (64 to 68 atoms): 103 to 226 s each on 16 vCPUs (AMD EPYC, Intel Xeon).", "optB88-vdW single point on a slab, with a search for lower electronic states, 2 runs (64 to 68 atoms): 43 to 52 s each on 16 vCPUs (AMD EPYC).", "RPBE single point on a slab, with a search for lower electronic states, 2 runs (64 to 68 atoms): 26 to 46 s each on 16 vCPUs (AMD EPYC, Intel Xeon).", "rev-vdW-DF2 force constants of an adsorbate by finite differences in the DFT code (68 atoms): 415 s on 16 vCPUs (Intel Xeon)."]}